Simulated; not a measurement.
{"formula": "Ca6Si2NF", "space_group": "Fm-3m", "property": "Seebeck coefficient against doping and temperature", "of": {"carriers": "electrons"}, "method": {"name": "Boltzmann equation at a constant relaxation time, on HSE06's bands with spin–orbit coupling, as our own script fitted them to its levels and r²SCAN's", "program": "The DFT code and BoltzTraP2 26.3.1", "known_error": "In our tests on 16 doped crystals with gaps under 1 eV in r²SCAN, it missed 66 measured coefficients by 20 μV/K in the median, and nine in ten by under 70."}, "notes": ["Each mass is that of one parabolic band with as many electrons and the same conductivity or Seebeck coefficient. Those are of the electrons alone, and count the undoped crystal's own among them.", "While one sign of carrier conducts, the coefficient depends on how the relaxation time changes with energy, and not on its length. The second set of values has scattering in proportion to the density of states, which in doped crystals missed measurements by more, nearly always falling short, and sometimes had the wrong sign.", "The highest power factor is sought among the dopings of 10¹⁷ to 10²¹ per cm³ that give the coefficient the carriers' own sign, and leave the Fermi level within 0.5 eV of the gap.", "Doping only moves the Fermi level in the static crystal's bands, which is crude at 10²¹ per cm³. Phonon drag and polarons are left out, and whether the crystal can be so doped or so heated isn't calculated."], "caution": "Some of these results are doubtful; see the notes after them.", "values": {"net_doping_per_cm3": [1e+18, 1e+19, 1e+20, 1e+21], "seebeck_coefficient_microvolt_per_K": {"300 K": [-355, -172, -57, null], "600 K": [-455, -266, -111, null], "900 K": [-222, -321, -156, null]}, "seebeck_coefficient_with_scattering_by_density_of_states_microvolt_per_K": {"300 K": [-300, -118, -20, null], "600 K": [-389, -199, -52, null], "900 K": [-286, -251, -87, null]}, "conductivity_over_relaxation_time_1e18_per_ohm_m_s": {"300 K": [0.17, 1.6, 11, null], "600 K": [0.13, 1.3, 10, null], "900 K": [0.2, 1.1, 9.4, null]}, "undoped_seebeck_coefficient_microvolt_per_K": {"300 K": -26, "600 K": 58, "900 K": 64}, "undoped_seebeck_coefficient_with_scattering_by_density_of_states_microvolt_per_K": {"300 K": -399, "600 K": -181, "900 K": -114}, "undoped_conductivity_over_relaxation_time_1e18_per_ohm_m_s": {"300 K": 6.2e-06, "600 K": 0.011, "900 K": 0.17}, "undoped_carriers_of_each_sign_per_cm3": {"300 K": 19000000000000.0, "600 K": 4e+16, "900 K": 7.2e+17}, "fermi_level_above_the_conduction_band_bottom_eV": {"300 K": [-0.04, 0.03, 0.17, null], "600 K": [-0.15, -0.02, 0.15, null], "900 K": [-0.26, -0.1, 0.12, null]}, "conductivity_mass_in_electron_masses": {"300 K": [0.17, 0.18, 0.26, null], "600 K": [0.21, 0.22, 0.28, null], "900 K": [0.25, 0.26, 0.3, null]}, "seebeck_mass_in_electron_masses": {"300 K": [0.34, 0.35, 0.42, null], "600 K": [0.38, 0.39, 0.44, null], "900 K": [0.42, 0.42, 0.47, null]}, "highest_power_factor_over_relaxation_time_1e10_W_per_m_K2_s": {"300 K": 4.7, "600 K": 13, "900 K": 23}, "doping_at_that_power_factor_per_cm3": {"300 K": 2e+19, "600 K": 7e+19, "900 K": 2e+20}, "seebeck_coefficient_at_that_power_factor_microvolt_per_K": {"300 K": -139, "600 K": -134, "900 K": -130}, "gap_of_these_bands_eV": 0.66}, "structure": {"cell": {"a": 9.524}, "sites": [["Ca", "24e", 0.2426, 0, 0], ["Si", "8c", 0.25, 0.25, 0.25], ["N", "4a", 0, 0, 0], ["F", "4b", 0.5, 0.5, 0.5]], "relaxed_in": "r²SCAN", "starting_structure": "a calculated one from the Alexandria database"}, "ground_state": {"method": "r²SCAN", "program": "dft", "energy_above_hull_meV_per_atom": 0, "magnetic_order": "none"}, "notes_on_the_results": {"notes": ["The bands are r²SCAN's, corrected by a fit to HSE06's own levels at 38 k-points. Near the edges the fit misses a point that is left out of it by about 4 meV, on average.", "The bands have a gap of 0.66 eV, against a gap of 0.38 eV in r²SCAN with spin–orbit coupling.", "Within 0.3 eV of their bottom, the conduction bands have minima at Γ (one valley, shared by 2 bands).", "The sums count the calculated bands' states within 1.2 eV of the band edges, with BoltzTraP2's limit on the Fermi function's argument (fd._FD_XMAX) set to 60. For the second set, our script finds the mean squared velocity at each energy in bins of 0.005 meV, on up to eight randomly shifted k-meshes.", "BoltzTraP2 interpolated the bands from 115 k-points that symmetry leaves distinct, and misses further points near the edges by about 3 meV. As a check, the sums were repeated with those further points in the interpolation, with other random shifts. That changes the given tables of Seebeck coefficients and conductivities by 7% or less, with a coefficient's size taken as at least 86 μV/K and at most 500.", "The undoped crystal's own electrons and holes change the coefficient by 10 μV/K or more up to 10¹⁸ per cm³ at 900 K, and the second set's often at heavier doping and lower temperature too. Those values hang on the gap, and on giving electrons and holes the same relaxation time.", "The undoped values hang on the gap, and the coefficient above all on the assumption that electrons and holes have the same relaxation time. At 600 and 900 K the two sets disagree even in its sign, so the bands alone don't settle it. At 300 and 600 K they hold only for a perfect crystal, since a real one's defects can outnumber so few carriers.", "A null Seebeck coefficient at one doping is where the Fermi level would lie over 0.5 eV beyond the gap, which wasn't calculated.", "The remaining notes are on the crystal's structure and ground state.", "In r²SCAN, a gap as narrow as this crystal's is often half the real one, or less."]}, "run_times": {"this_property": ["r²SCAN+SOC single point with band energies, 5 runs (10 atoms, 5×5×5 k-mesh): from 7 s (bands at 16 k-points) to 16 s (bands at 38 k-points) on 16 vCPUs (AMD EPYC), summing to 59 s.", "r²SCAN+SOC single point with band energies (10 atoms, 5×5×5 k-mesh, bands at 4 k-points): 14 s on 4 vCPUs (AMD EPYC).", "Gaussian-process model of a hybrid's correction to the bands, 3 runs: 1 to 2 s each on 4 vCPUs (AMD EPYC), summing to 4 s.", "HSE06+SOC single point with band energies, 2 runs (10 atoms, 3×3×3 k-mesh, light settings): 56 s (bands at 15 k-points) and 60 s (bands at 19 k-points) on 16 vCPUs (AMD EPYC).", "BoltzTraP2, band interpolation and Boltzmann transport, 2 runs (10 atoms, 8 bands): 16 s (115 irreducible k-points) and 22 s (139 irreducible k-points) on 4 vCPUs (Intel Xeon).", "BoltzTraP2, band interpolation and search for valleys (10 atoms, 8 bands, 115 irreducible k-points): 8 s on 4 vCPUs (AMD EPYC).", "Together these used 51 vCPU-minutes."]}}